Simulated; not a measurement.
{"material": "amorphous Hf₇₀Sc₁₈Al₁₂ oxynitride with 50% N", "nominal_atomic_percent": {"Al": 4.84, "Hf": 28.23, "N": 29.84, "O": 29.84, "Sc": 7.26}, "how_its_cells_were_made": "The learned potential PET-MAD-S 1.6 cooled 6 melts of about 101 atoms (starting temperature 4400 to 4500 K) at 96 to 290 K/ps, with its pressure corrected to DFT's, to 45% of their starting temperature, and then to 300 K in a few ps. VASP, in r²SCAN+rVV10 without spin, then relaxed each glass's atoms and volume at 0 K. Springs kept the hot anions from pairing. So fast a quench leaves more disorder than a real glass has, and the composition may really crystallise or unmix.", "cell": "Number 5 of 6. One cell's values scatter about the glass's.", "atoms_in_the_cell": {"Al": 4, "Hf": 29, "N": 30, "O": 31, "Sc": 8}, "structure": {"method": "A learned potential's quench, last relaxed in r²SCAN+rVV10 by our DFT code.", "cubic_cell_side_angstrom": 10.918, "positions_angstrom": {"Al": [[8.9, 1.24, 3.56], [9.83, 6.73, 0.01], [3.26, 5.79, 8.85], [2.43, 9.17, 3.1]], "Hf": [[1.69, 8.2, 0.16], [10.53, 8.99, 8.53], [5.29, 5.44, 5.94], [0.32, 6.58, 3.16], [4.08, 6.73, 3.35], [8.05, 0.34, 6.29], [6.85, 3.5, 3.75], [4.57, 2.46, 6.2], [8.72, 9.51, 2.69], [0.22, 3.47, 0.13], [3.87, 3.34, 3.35], [2.72, 10.55, 7.41], [0.15, 2.45, 7.68], [0.04, 5.49, 8.47], [7.9, 7.02, 7.74], [1.5, 1.08, 4.42], [7.01, 7.14, 0.53], [4.7, 4.92, 0.79], [5.19, 9.15, 1.71], [10.75, 0.28, 10.92], [8.44, 3.69, 6.44], [8.14, 4.2, 0.41], [3.08, 0.75, 1.21], [7.72, 6.52, 3.64], [10.69, 9.09, 5.32], [4.83, 0.11, 4.26], [2.79, 2.55, 9.58], [9.93, 3.75, 3.35], [7.49, 9.57, 9.55]], "N": [[9.78, 4.99, 10.28], [8.23, 3.01, 2.24], [10.45, 4.29, 6.92], [5.88, 8.83, 10.7], [4.22, 8.94, 3.66], [6.44, 5.36, 10.65], [5.44, 3.36, 1.92], [8.55, 4.82, 4.51], [9.12, 1.94, 7.47], [5.81, 5.49, 3.84], [2.78, 1.65, 3.01], [1.93, 5.89, 7.58], [6.22, 3.7, 6.5], [1.56, 1.71, 0.23], [1.07, 3.7, 9.16], [1.06, 9.32, 7.04], [3.76, 4.41, 9.99], [8.46, 7.75, 10.01], [3.36, 0.6, 5.73], [3.57, 4.01, 5.41], [6.52, 8.56, 8.01], [9.7, 2.13, 10.83], [8.39, 6.01, 1.68], [8.16, 2.14, 4.97], [1.14, 10.02, 4.09], [7.02, 8.36, 2.45], [9.47, 10.52, 9.47], [6.33, 10.42, 5.43], [5.35, 2.13, 4.3], [2.8, 9.62, 1.29]], "O": [[3.86, 6.81, 5.36], [3.29, 5.05, 2.4], [0.62, 4.86, 4.19], [4.9, 6.96, 1.46], [9.86, 7.19, 7.5], [6.97, 2.88, 10.02], [7.74, 5.1, 8.01], [2.12, 7.4, 2.75], [4.31, 1.63, 10.83], [0.04, 4.59, 1.85], [9.56, 7.84, 3.8], [0.27, 7.3, 9.69], [9.25, 10.53, 4.43], [4.5, 2.39, 8.28], [10.13, 10.02, 1.43], [1.06, 9.72, 9.97], [0.1, 7.33, 1.23], [6.93, 6.98, 5.84], [7.02, 0.38, 8.1], [1.1, 2.42, 5.9], [5.13, 0.22, 2.08], [7.82, 0.37, 2.45], [10.62, 1.82, 3.47], [3.81, 8.76, 7.11], [4.05, 10.45, 8.98], [9.28, 9.65, 6.82], [0.83, 7.34, 5.04], [1.8, 1.24, 8.26], [6.96, 0.39, 10.64], [4.85, 5.98, 7.96], [3.1, 7.3, 9.9]], "Sc": [[1.49, 4.5, 5.9], [8.39, 1.5, 9.36], [6.55, 1.57, 1.3], [5.62, 8.64, 6.1], [5.92, 4.26, 8.85], [4.67, 8.47, 9.05], [2.27, 7.56, 6.46], [5.44, 0.91, 9.31]]}}, "density": {"method": "The volume that VASP's r²SCAN+rVV10 gave after the learned potential's quench.", "known_error": "It was 4% from the measured density (root mean square) in 45 oxide glasses and dense films.", "g_per_cm3": 8.37}, "thermal_conductivity": {"method": "Calculated by the harmonic theory of Allen and Feldman, in r²SCAN+rVV10 without spin, by our plane-wave PAW DFT code. That relaxed the cell's atoms again at its volume, to 0.003 eV/Å, and found its force constants by perturbation theory, at 500 eV and Γ. They were interpolated to 4×4×4 wavevectors, with the long-ranged forces of the Born charges. A mode's diffusivity sums its couplings to the others by the heat flux, and we gave that sum's delta function a Gaussian's standard deviation of 1.2 meV, which is four spacings of the lower half of the modes. The modes have Bose–Einstein statistics, and the structure is frozen at every temperature. Anharmonicity, the long free paths of sound waves, any electrons' heat and a film's interfaces are left out.", "known_error": "It usually reads low, and it failed its check on films. For about 55 bulk oxide glasses at room temperature, it gave a median 0.8 of the measured value, and 0.65 to 1.1 for eight in ten. About a quarter of those were measured as diffusivities, which we multiplied by our own heat capacities. For 19 oxide and nitride films the median was 0.8 too, but that range was 0.5 to 1.6, and it predicted the changes between one laboratory's films no better than assuming none. In–Zn and In–Ga–Zn oxides read 0.45 to 0.75, and no oxide of Hf or Zr could be checked. Other temperatures are nearly unchecked, and the cold values can be much lower still, as Si₃N₄'s was at 100 K.", "at_300_k_w_per_m_k": 0.769, "along_x_y_and_z_at_300_k_w_per_m_k": [0.738, 0.828, 0.74], "by_temperature_w_per_m_k": {"100 K": 0.375, "150 K": 0.515, "200 K": 0.625, "250 K": 0.708, "300 K": 0.769, "400 K": 0.847, "500 K": 0.89, "600 K": 0.917}}, "dielectric_response": {"method": "Perturbation theory in r²SCAN+rVV10 by our DFT code, on a shifted 2×2×2 mesh, with the ions' part from the harmonic modes at Γ. One soft mode can dominate that part in a cell.", "known_error": "These weren't themselves checked against measurements. In 356 oxide cells both constants were a median 2% above those of a method in VASP, whose static constant erred by about 25% against measured oxides. That one was 1.6 to 1.8 times too high for five of nine films with much La or Zr, and only 0.4 to 0.6 of the four highest measured constants, those of Nb₂O₅, SrTa₂O₆, LaLuO₃ and a bismuth borate.", "electronic_dielectric_constant": 5.69, "static_dielectric_constant": 22.3, "mean_born_charges_e": {"Al": 2.84, "Hf": 4.72, "N": -3.22, "O": -2.65, "Sc": 3.82}}, "notes_on_the_results": {"remarks": ["1 of the 6 melts showed Bragg peaks at first, and ended amorphous only when cooled again, faster."]}, "run_times": ["r²SCAN+rVV10 relaxation, perturbation theory with a field and Allen–Feldman sums in our DFT code (102 atoms): 950 s on 16 vCPUs (AMD EPYC)."]}